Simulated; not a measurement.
{"formula": "MnInCr4Se8", "space_group": "F-43m", "property": "magnetic ground state among collinear orders", "method": {"name": "r²SCAN", "program": "dft", "known_error": "On metals of V to Ni other than oxides and halides in our tests, it told rightly whether a magnet has a net moment or is an antiferromagnet in 82 of 96, made strong magnets' net moments 14% too large on average, and gave moments to 13 of 22 that have no magnetic order. Its competing phases and elements may have used one too. Put on one zero, their energies agreed within 0.13 meV per atom in nine of ten, but about one magnetic run in fifty ended in another state."}, "notes": ["The moments are spins alone, and a site's is that within a sphere whose radius is about 0.4 of its atom's shortest bond.", "A label such as Se1 counts that element's sites, in the structure's order.", "The polarisation is averaged over about 0.1 eV.", "Moments that are too large can reverse the polarisation's sign, as they do in iron.", "In our tests r²SCAN made most magnetic metals' net moments too large, a few by over half. A weak moment can be several times too large, and even a large one may not be real.", "Without a U, r²SCAN can turn an insulating sulfide or selenide with moments into a metal, as r²SCAN did GaV₄S₈ in our tests, though most such metals had no gap in HSE06 either."], "caution": "Some of these results are doubtful; see the notes after them.", "structure": {"cell": {"a": 10.8}, "sites": [["Mn", "4a", 0, 0, 0], ["In", "4c", 0.25, 0.25, 0.25], ["Cr", "16e", 0.6272, 0.6272, 0.6272], ["Se", "16e", 0.3896, 0.3896, 0.3896], ["Se", "16e", 0.8647, 0.8647, 0.8647]], "relaxed_in": "r²SCAN", "starting_structure": "a calculated one, made by putting other elements into a structure from the Materials Project or the Crystallography Open Database and relaxing it with the learned potential PET-OMat"}, "values": {"magnetic_order": "ferromagnetic", "kind_of_order_is_decided_in_this_method": true, "net_moment_μB_per_formula_unit": 17.85, "magnetisation_T": 0.66, "site_moments_μB": {"Mn": 4.28, "In": 0.04, "Cr": 3.17, "Se1": -0.09, "Se2": -0.1}, "spin_polarisation_at_fermi_level_percent": 90, "list_of_orders": [{"order": "parallel spins", "energy_meV_per_magnetic_atom": 0}, {"order": "Cr opposed to Mn (spins opposed in none of the Cr–Cr pairs at 3.75 Å, none at 3.88 Å and all of the Cr–Mn pairs at 4.47 Å)", "energy_meV_per_magnetic_atom": 18.1}, {"order": "spins opposed in 2/3 of the Cr–Cr pairs at 3.75 Å, none at 3.88 Å and 2/3 of the Cr–Mn pairs at 4.47 Å", "energy_meV_per_magnetic_atom": 30}]}, "ground_state": {"method": "r²SCAN", "program": "dft", "energy_above_hull_meV_per_atom": 13}, "notes_on_the_results": {"notes": ["By their coarse meshes of k-points, the list's energies can be several meV off.", "This is the lowest state found from nine collinear starts. The list's distances and energies, per Mn or Cr atom, are from rougher runs with fewer k-points, on the structure relaxed from parallel spins. With the two compared states relaxed and with the full k-points, the best other state lies 15.0 meV per Mn or Cr atom higher. The list leaves out further states, from +31 up.", "The ground state's Fermi level lies about 0.7 eV above a gap of about 0.4 eV, with 1 electron between them for every 14 atoms."]}}